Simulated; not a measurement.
{"formula": "Rb3PuO4", "space_group": "P2/c", "property": "orbital make-up of the electronic states", "method": {"name": "r²SCAN+U (U = 1 eV on Pu), with Löwdin's projections of the states", "program": "dft", "known_error": "We haven't tested it with a U on an f shell, and without a U another choice of orbitals often changes a share by 10 to 60% of itself, and typically moves a centre by 0.1 eV, or by 0.3 for an early metal's d and 0.7 for a metal's p."}, "notes": ["The DFT code projects the states on free atoms' orbitals, made orthogonal by Löwdin's method, and our own script averages over energy, so counts and shares are approximate.", "A shell's centre is the mean energy of the middle 80% of its filled states, over all its element's atoms, and its marks are the means around their 10% and 90% points. Its count includes its share of the bonds, so a formally empty shell has one too.", "What a shell has below the lowest energy that is counted, as in the 2s bands of N, O and F, is left out, so its count can be short.", "Energies are from the valence-band top, and states are counted down to −12 eV, or −17 for Rb 4p. A shell may have gaps between its marks, so its centre is a mean and needn't be a level. Weight in a distant band can pull a mark far out, and the centre too.", "The U lowers the filled states of the shell that it acts on and raises the empty ones, so these figures depend on its size.", "In reality the 5f states of Pu are much changed by spin–orbit coupling and by correlation, which are left out, so their figures are only a rough guide.", "The shares of the highest filled and the lowest empty state are means over any states that are degenerate with them. Those within 0.3 eV can differ, since a flatter band nearby can outweigh that state.", "The rest of the states lies in shells that aren't named, such as most elements' outer s, or in no orbital, as between the atoms. Most metals' empty p shells aren't projected on, so their neighbours' counts and shares take in part of that weight.", "The d shell of Pu is wide enough to take in part of the neighbours' states, so its weight in the filled states can be too high.", "These states are calculated without spin–orbit coupling, which would split Rb 4p.", "The remaining notes are on the crystal's structure and ground state.", "r²SCAN+U can choose the wrong magnetic order, or give one to a crystal that really has none."], "caution": "The crystal's structure or ground state is in some doubt; see the notes after the results.", "values": {"filled_shells": {"Rb 4p": {"electrons_per_atom": 5.9, "centre_eV": -10.68, "lower_mark_eV": -11.7, "upper_mark_eV": -10.0}, "Pu 6d": {"electrons_per_atom": 1.6, "centre_eV": -2.92, "lower_mark_eV": -5.1, "upper_mark_eV": -1.9}, "Pu 5f": {"electrons_per_atom": 4.7, "centre_eV": -1.64, "lower_mark_eV": -2.8, "upper_mark_eV": -0.3}, "O 2p": {"electrons_per_atom": 4.9, "centre_eV": -2.1, "lower_mark_eV": -3.3, "upper_mark_eV": -0.9}}, "shares_within_0.3_eV_of_the_valence_band_top_percent": {"O 2p": 51, "Pu 5f": 44, "the rest": 5}, "shares_within_0.3_eV_of_the_conduction_band_bottom_percent": {"Pu 5f": 85, "O 2p": 10, "Pu 6d": 2, "the rest": 4}, "shares_of_the_highest_filled_state_percent": {"O 2p": 57, "Pu 5f": 39, "the rest": 4}, "shares_of_the_lowest_empty_state_percent": {"Pu 5f": 81, "O 2p": 12, "Pu 6d": 2, "the rest": 5}, "other_spins_edge_below_the_valence_band_top_eV": 0.88, "other_spins_edge_above_the_conduction_band_bottom_eV": 0.88, "top_and_bottom_have_opposite_spins": false}, "structure": {"cell": {"a": 6.882, "b": 7.762, "c": 6.31, "beta": 108.96}, "sites": [["Rb", "2e", 0, 0.1167, 0.25], ["Rb", "2e", 0, 0.6365, 0.25], ["Rb", "2f", 0.5, 0.3879, 0.25], ["Pu", "2f", 0.5, 0.8922, 0.25], ["O", "4g", 0.3006, 0.2954, 0.5764], ["O", "4g", 0.3274, 0.0841, 0.0126]], "relaxed_in": "r²SCAN+U (U = 1 eV on Pu)", "starting_structure": "a calculated one from the Alexandria database"}, "ground_state": {"method": "r²SCAN+U", "program": "dft", "energy_above_hull_meV_per_atom": 0, "magnetic_order": "ferromagnetic", "kind_of_order_is_decided_in_this_method": false}, "notes_on_the_results": {"notes": ["The highest energy at which Rb 4p holds most of the states is −9.87 eV, and the next band begins 6.20 eV above that.", "The remaining notes are on the crystal's structure and ground state.", "The ground state's moments on plutonium are the spins alone, without the orbital moments that spin–orbit coupling brings. The real moments on plutonium, and their order, may be quite different, or they may vanish.", "The magnetic order is undecided, since the lowest states are too close to rank with confidence.", "An order of the f orbitals shifts atoms by up to 0.01 Å, which is averaged out in the structure that is given.", "The electrons with a U may settle in several states, and this is the lowest that a search found in this cell."]}, "run_times": {"this_property": ["r²SCAN+U single point with density of states (16 atoms, 80 k-points, 630-point k-mesh for the density of states, spin-polarised): 4.7 min on 16 vCPUs (Intel Xeon)."]}}